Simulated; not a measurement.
{"formula": "Li3Nd3W2O12", "space_group": "Ia-3d", "property": "effective masses", "method": {"name": "r²SCAN without spin–orbit coupling or phonons, as the bare bands' conductivity masses, averaged over each edge's carriers at 300 K", "program": "Our DFT code and BoltzTraP2 26.3.1"}, "notes": ["The distance to the next band is the least at one k-point, among the states within 0.1 eV of the edge.", "Spin–orbit coupling on its heavy atoms can change the masses markedly.", "Real 4f levels, which are left out, can lie within the gap, and then take the place of a band edge.", "The remaining notes are on the crystal's structure and ground state.", "Nd is calculated as trivalent, with its 4f electrons held in the core, so their moment and levels are left out. Its PAW file is pslibrary's, regenerated with an added f projector that was set by agreement with VASP.", "The gap in r²SCAN is usually too narrow, but the 4f levels that are left out, above all Pr's and Tb's, can really lie inside a wide gap, and make the real one narrower still.", "The ground state's values with spin–orbit coupling are our DFT code's without it, plus the changes that VASP finds in r²SCAN, since our DFT code can't add it with our PAW files that hold 4f electrons in the core."], "caution": "Some of these results are doubtful; see the notes after them.", "structure": {"cell": {"a": 12.488}, "sites": [["Li", "24d", 0.375, 0, 0.25], ["Nd", "24c", 0.125, 0, 0.25], ["W", "16a", 0, 0, 0], ["O", "96h", 0.0289, 0.0513, 0.6427]], "relaxed_in": "r²SCAN", "starting_structure": "a calculated one from the Materials Project"}, "values": {"electron_mass_mₑ": 1.5, "electron_density_of_states_mass_mₑ": 1.5, "effective_density_of_conduction_states_at_300_K_per_cm3": 4.5e+19, "conduction_bottom_at": "Γ", "distance_to_the_next_conduction_band_eV": 0.25, "hole_mass_mₑ": 6.9, "hole_density_of_states_mass_mₑ": 15, "effective_density_of_valence_states_at_300_K_per_cm3": 1.5e+21, "valence_top_at": "P", "distance_to_the_next_valence_band_eV": 0.0}, "ground_state": {"method": "r²SCAN", "program": "our DFT code", "energy_above_hull_meV_per_atom": 0, "magnetic_order_without_4f_moments": "none"}, "notes_on_the_results": {"on_the_method": {"known_error": "We have no test on bands as narrow as its holes', whose masses depend strongly on the functional, and whose real carriers often hop as small polarons."}}, "run_times": {"this_property": ["Our DFT code, r²SCAN single point with band energies, 8 runs (80 atoms, 3×3×3 k-mesh): from 10 s (bands at 1 k-point) to 4.2 min (bands at 160 k-points) on 16 vCPUs, summing to 16 min.", "BoltzTraP2, band interpolation and Boltzmann transport (80 atoms, 40 bands, 99 irreducible k-points): 6 s on 4 vCPUs (AMD EPYC).", "Together these used 4.3 vCPU-hours."]}}